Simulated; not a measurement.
{"formula": "CaRu4Sn6", "space_group": "I-42m", "property": "vacancy", "of": {"defect": "Ru vacancy", "charge": 0}, "method": {"name": "r²SCAN supercell, relaxed in a fixed cell", "program": "dft", "known_error": "In 25 pure metals the vacancy's energy was 0.3 eV from the measured one on average and up to 1.1 eV off; no alloy or metallic compound was checked, and of magnetic compounds only two oxides, whose O vacancies were 0.3 and 0.9 eV too high."}, "notes": ["It is in a supercell of 55 atoms that repeats every 9.8 Å.", "In the compound the chemical potential of Ru is at most its element's, and wherever it is lower, the vacancy costs less by as much.", "The values leave out spin–orbit coupling."], "values": {"formation_energy_with_its_atom_put_in_its_element_eV": 0.54, "the_same_with_no_atom_moved_eV": 0.87, "element_as": "hcp Ru (space group P6_3/mmc)", "change_of_net_moment_muB": 0.0}, "structure": {"cell": {"a": 6.886, "c": 9.845}, "sites": [["Ca", "2a", 0, 0, 0], ["Ru", "8i", 0.1665, 0.1665, 0.4189], ["Sn", "4c", 0, 0.5, 0], ["Sn", "8i", 0.1788, 0.1788, 0.7076]], "relaxed_in": "r²SCAN", "starting_structure": "a calculated one from the Open Quantum Materials Database"}, "ground_state": {"method": "r²SCAN", "program": "dft", "energy_above_hull_meV_per_atom": 0, "magnetic_order": "none"}, "notes_on_the_results": {"notes": ["Relaxing moves the nearest atoms: 6 Sn by between 0.06 Å inwards and 0.14 Å outwards; 2 Ru by 0.09 Å inwards.", "A learned potential (PET-OMat) gave DFT its first guess, and found no other low minimum by pushing the atoms around this vacancy."]}, "run_times": {"this_property": ["The learned potential PET-OMat, relaxations of a supercell with a vacancy (54 atoms, 1 defect position): 26 s on 16 vCPUs (AMD EPYC).", "r²SCAN relaxation in a fixed cell, 2 runs (3×3×3 k-mesh, 5 steps): 82 s (55 atoms) and 2.2 min (54 atoms) on 16 vCPUs.", "r²SCAN single point, 5 runs: from 53 s (11 atoms, 800 k-points) to 3.1 min (54 atoms, 160 k-points) on 16 vCPUs, summing to 11 min.", "r²SCAN single point (11 atoms, 135 k-points): 21 s on 4 vCPUs (Intel Xeon).", "Together these used 3.9 vCPU-hours.", "Its runs, timed or not, include those on the perfect crystal, but not any shared ones behind its element's energy."]}}